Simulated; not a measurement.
{"property": "adsorption energy", "adsorbate": "Hhfac", "adsorbate_name": "hexafluoroacetylacetone (enol)", "adsorbate_formula": "C5H2F6O2", "surface": "bare anatase TiO₂(101)", "series": ["Adsorption of the β-diketones on bare anatase TiO₂(101), changing the end groups", "Adsorption of Hhfac on bare oxides, changing the oxide"], "definition": "The energy of the slab with one adsorbate, less those of the relaxed clean slab and the free adsorbate, so that a negative one means binding. It has no zero-point, thermal or spin–orbit term.", "method": "Plane-wave PAW DFT, with a dipole correction and Gaussian smearing of 0.01 eV, extrapolated to none. r²SCAN+rVV10 relaxed the slabs at a cutoff of 570 eV with the Γ point. rev-vdW-DF2, RPBE-D3, HSE06-D3 and ωB97M-V are self-consistent single points on those structures, at 510 eV (570 for ωB97M-V). D3 is the dftd3 library's, with zero damping for RPBE and Becke–Johnson damping for HSE06. The free adsorbate is in a box, at Γ, relaxed from a conformer that the learned potential OrbMol chose. The DFT code's cutoffs are the middle of a smooth edge, and its single points have its search for lower electronic states. The slab's runs have no spin, and that with the adsorbate was tested for a magnetic state.", "slab": "The slab was cut from the bulk crystal, with 4 corrugated layers, of which the lowest is held. Its back is bare and relaxed. Its cell has 96 O and 48 Ti, and one adsorbate on one side, which is 0.86 per nm².", "search": "The learned potential PET-MAD with D3 and another learned potential proposed poses from 240 starts and 48 further moves. DFT took a few steps in 11 trials, and went on to relax 7. The search was for the whole molecule, and didn't look for its reactions, whose products may lie much lower. Starts were put in contact, so a barrier may lie between the gas and a structure here.", "known_errors": "Against 25 measured energies of small molecules on bare MgO, TiO₂ and ZnO, r²SCAN+rVV10 passed our check. It missed them by 0.12 eV on average (20% of their mean), always binding too strongly, and changes between like cases by 0.08 eV (23%). The other methods' errors in the energies were 9% in rev-vdW-DF2, 17% in RPBE-D3, 24% in HSE06-D3 and 19% in ωB97M-V. None of those adsorbates had F, so this case counts as unchecked. In 76 adsorptions of molecules on silicon and, less often, its oxide and nitride, mostly weak ones, the mean differences from our values corrected to CCSD(T) were 8% (0.05 eV) for r²SCAN+rVV10, 10% for rev-vdW-DF2, 12% for ωB97M-V, 15% for RPBE-D3 and 17% for HSE06-D3. In 70 random cases, two searches that were at least as thorough as this one differed by over 0.05 eV in five (by up to 1.2 eV, or about 50%), and in a sixth only one of them found a minimum with the molecule whole. So a lower structure is missed in a few per cent or more. In 25 cases, 1.3 to 2 times the area moved the energy by 0.02 eV on average (1%), and 0.19 at most. In 27 cases on nine crystalline faces, a slab half as thick again moved it by 0.01 eV on average (1%) and 0.08 at most, but on rutile TiO₂(110) the thickness moved it by up to 0.3 eV (12%).", "adsorption_energy_eV": {"r²SCAN+rVV10": -1.21, "rev-vdW-DF2": -0.71, "RPBE-D3": -0.22, "HSE06-D3": -1.1, "ωB97M-V": -1.34}, "agreement": "The 5 functionals agree on the sign. They span 1.12 eV, or 93% of r²SCAN+rVV10's value.", "lower_product_from_another_start": {"about": "So in r²SCAN+rVV10 the whole adsorbate is at best metastable. The barrier to this wasn't calculated and may be high, and other products may lie lower.", "binding": "It is split into C5HF6O2 (bonded to the surface's Ti) and H (bonded to the surface's O). Within the adsorbate 1 O–H bond opened.", "energy_from_the_same_zero_eV": {"r²SCAN+rVV10": -1.56, "rev-vdW-DF2": -1.18, "RPBE-D3": -0.96, "HSE06-D3": -1.48, "ωB97M-V": -1.57}}, "in_r²SCAN+rVV10": {"geometry": {"about": "A bond here is a distance within 0.4 Å of the sum of two covalent radii, or 0.3 Å with H.", "binding": "1 of its O is bonded to 1 Ti of the surface; 1 of its C is bonded to 1 O of the surface; 1 of its F is bonded to 1 Ti of the surface.", "bonds_to_the_surface": {"adsorbate O (which had bonds to 1 C) to surface Ti (which had bonds to 5 O)": {"ang": [1.93], "bond_index_ICOBI": [0.68]}, "adsorbate C (which had bonds to 2 C and 1 O) to surface O (which had bonds to 2 Ti)": {"ang": [1.43], "bond_index_ICOBI": [0.91]}, "adsorbate F (which had bonds to 1 C) to surface Ti (which had bonds to 5 O)": {"ang": [2.49], "bond_index_ICOBI": [0.09]}}, "height_of_its_lowest_O_over_the_outermost_O_ang": 1.11, "its_most_changed_bonds_free_and_adsorbed_ang": {"C–C": [[1.363, 1.504], [1.428, 1.336], [1.541, 1.511], [1.518, 1.541]], "C–O": [[1.233, 1.326], [1.307, 1.392]], "C–F": [[1.324, 1.394], [1.345, 1.324], [1.338, 1.355], [1.338, 1.352]]}, "angles_free_and_adsorbed_deg": {"at its bonded C": [[112.7, 122.9, 124.4], [103.4, 109.4, 113.9]]}, "largest_move_in_the_slab_but_for_H_ang": {"O": 0.27}, "shortest_distance_to_its_periodic_images_ang": 4.38}, "parts_of_the_energy_eV": {"straining_the_slab": 1.74, "straining_the_adsorbate": 3.07, "between_its_periodic_images_without_the_slab": -0.01, "joining_the_two_in_those_shapes": -6.01}, "rVV10's_term_within_the_whole_eV": -0.66, "bader_charges_e": {"net_on_the_adsorbate's_atoms": -0.12, "at_its_closest_bonds_before_and_after": {"adsorbate O (which had bonds to 1 C)": [-1.15, -1.18], "adsorbate C (which had bonds to 2 C and 1 O)": [0.7, 1.12], "surface O (which had bonds to 2 Ti)": [-1.04, -1.18], "adsorbate F (which had bonds to 1 C)": [-0.67, -0.67]}}, "dipole_of_the_free_adsorbate_debye": 0.79, "shift_of_the_vacuum_level_on_adsorption_eV": 0.07, "other_relaxed_structures": [{"binding": "1 of its O is bonded to 1 Ti of the surface; 1 of its C is bonded to 1 O of the surface; 1 of its F is bonded to 1 Ti of the surface. It donates 1 hydrogen bond.", "closest_bonds": ["adsorbate O (which had bonds to 1 C) to surface Ti (which had bonds to 5 O), 1.91 Å", "adsorbate C (which had bonds to 2 C and 1 O) to surface O (which had bonds to 2 Ti), 1.44 Å"], "energy_from_the_same_zero_eV": -1.2}, {"binding": "1 of its O is bonded to 1 Ti of the surface. It donates 1 hydrogen bond.", "closest_bonds": ["adsorbate O (which had bonds to 1 C) to surface Ti (which had bonds to 5 O), 2.35 Å"], "energy_from_the_same_zero_eV": -1.14}], "structure": {"about": "In Å, from the slab's nearest atom, with z along the outward normal.", "cell_ang": [[11.325, 0.0, 0.0], [0.0, 10.247, 0.0], [0.0, 0.0, 34.0]], "adsorbate": ["O -0.34 -2.46 0.97", "C -1.22 -1.84 1.73", "C -1.10 -0.54 2.03", "C 0.08 0.16 1.41", "O 1.31 -0.30 1.88", "C 0.06 1.64 1.82", "F 0.08 1.77 3.14", "F -1.06 2.26 1.38", "F 1.13 2.31 1.34", "C -2.39 -2.66 2.22", "F -3.03 -2.08 3.23", "F -3.36 -2.81 1.22", "F -2.04 -3.89 2.57", "H -1.81 -0.02 2.65", "H 1.28 -1.26 1.88"], "nearest_atoms_of_the_slab": ["O 0.00 0.00 0.00", "Ti 0.00 -1.93 -0.86", "Ti -3.81 -1.78 -1.00", "O -1.94 -2.22 -1.07", "O -0.02 2.92 -1.01", "Ti 1.89 3.36 -1.03", "Ti -1.92 3.38 -1.05", "O 1.91 -2.29 -0.78", "O 0.00 -3.68 -1.63", "O -3.77 -0.17 -0.14", "O -3.81 -3.75 -1.61", "O -1.88 -5.25 -0.22", "O -5.69 -2.31 -0.77", "O 1.88 1.40 -1.57", "O 1.86 4.97 -0.17", "O -1.91 1.40 -1.57", "O 3.78 -0.17 -0.15", "Ti -0.02 1.07 -1.70", "O 3.77 2.84 -0.79", "Ti -1.95 -4.10 -1.66", "O -3.79 2.85 -0.79", "O -5.69 -5.30 -0.16", "O 0.02 -0.76 -2.38", "Ti 1.91 -4.13 -1.59", "Ti 3.78 -1.78 -1.02", "Ti -5.68 -4.14 -1.58"]}}, "orbital_levels_from_the_vacuum_eV": {"about": "A thin slab's edges differ from a thick crystal's, and may be those of either face. An empty level within 1.2 eV of the vacuum is left out.", "r²SCAN+rVV10": {"clean_slab_over_the_whole_zone": {"highest_filled": -7.73, "lowest_empty": -4.96}, "free_adsorbate": {"highest_filled": -7.6, "lowest_empty": -3.84}, "clean_slab_on_the_mesh": {"highest_filled": -7.85, "lowest_empty": -4.96}, "with_the_adsorbate_on_the_mesh": {"highest_filled": -6.86, "lowest_empty": -5.03, "shares_of_those_on_the_adsorbate": [0.85, 0.0]}}, "HSE06": {"clean_slab_over_the_whole_zone": {"highest_filled": -8.46, "lowest_empty": -4.55}, "free_adsorbate": {"highest_filled": -8.16, "lowest_empty": -3.49}, "clean_slab_on_the_mesh": {"highest_filled": -8.58, "lowest_empty": -4.55}, "with_the_adsorbate_on_the_mesh": {"highest_filled": -7.45, "lowest_empty": -4.66, "shares_of_those_on_the_adsorbate": [0.87, 0.0]}}}, "runs_below": "They are those on the slab with its adsorbate, and any that ran out of memory. The references' had like inputs, and are left out with their warnings. The first steps were stopped after six on purpose, which the DFT code can call a failure.", "run_times": ["relaxations with a learned potential, and not DFT (159 atoms): 35 s on one shared H100.", "search for poses with the learned potential PET-MAD-S 1.6.0 and D3 (159 atoms): 2,679 s on 16 vCPUs (AMD EPYC).", "r²SCAN+rVV10 first steps from several poses in the DFT code, 4 runs (159 atoms): 110 to 507 s each on 8 vCPUs (AMD EPYC).", "r²SCAN+rVV10 relaxation, 7 runs (159 atoms): 109 to 383 s each on 8 vCPUs (AMD EPYC).", "r²SCAN+rVV10 single point, 4 runs (159 atoms): 331 to 696 s each on 8 vCPUs (AMD EPYC).", "rev-vdW-DF2 and RPBE single points, 2 runs (159 atoms): 68 to 81 s each on 8 vCPUs (AMD EPYC).", "HSE06 single point, 2 runs (159 atoms): 19 s each on one H200.", "ωB97M-V single point, 2 runs (159 atoms): 29 to 37 s each on one H200."]}